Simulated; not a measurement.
{"formula": "C26H18Br4CuN4O2", "space_group": "P-1", "property": "refractive index and optical absorption", "method": {"name": "r²SCAN+rVV10 by independent particles, moved to HSE06's gap, without excitons, local fields, phonons or spin–orbit coupling", "program": "dft", "known_error": "We have no test on magnets, and in our tests on 54 other crystals with direct gaps over 1.2 eV, it missed the refractive index measured below the gap by 3% on average."}, "notes": ["The onsets share the error of HSE06's gap. In our tests on nine magnetic oxides of copper, HSE06's gap was always wider than the measured one, by 1.4 eV on average.", "Coordinates of k are in the reciprocal axes of the conventional cell.", "The remaining notes are on the crystal's structure and ground state.", "r²SCAN binds monovalent Cu in halides too weakly against divalent Cu and the metal, by 0.3 to 0.5 eV for each Cu atom in our tests against measurement. So it makes the real CuCl, CuBr and CuI unstable, and halides with less Cu too stable.", "Without a U, the gap in r²SCAN+rVV10 of a compound with moments on an open d shell can be several times too narrow.", "r²SCAN+rVV10 can choose the wrong magnetic order, or give one to a crystal that really has none."], "caution": "Some of these results are doubtful; see the notes after them.", "values": {"refractive_index_at_long_wavelengths": 1.94, "electronic_permittivity": 3.76, "refractive_index_at_589_nm": 2.04, "refractive_index_at_589_nm_by_polarisation": {"at 53° from b": 1.68, "at 39° from c": 1.96, "at 26° from a": 2.4}, "birefringence_at_long_wavelengths": 0.599, "birefringence_at_589_nm": 0.72, "abbe_number": null, "onset_of_direct_absorption_at_1_per_μm_eV": 1.84, "onset_above_band_gap_eV": 0.03, "onset_of_direct_absorption_at_10_per_μm_eV": 3.62, "direct_absorption_at_589_nm_per_μm": 0.54, "efficiency_of_an_ideal_solar_cell_0.5_μm_thick_by_direct_absorption_percent": 7.8}, "structure": {"cell": {"a": 7.782, "b": 8.926, "c": 9.546, "alpha": 80.36, "beta": 72.08, "gamma": 84.75}, "sites": [["N", "2i", 0.0293, 0.9079, 0.8226], ["N", "2i", 0.2194, 0.4346, 0.1016], ["H", "2i", 0.0948, 0.2529, 0.5453], ["H", "2i", 0.1511, 0.5274, 0.1425], ["H", "2i", 0.189, 0.3987, 0.0172], ["H", "2i", 0.2777, 0.8825, 0.1777], ["H", "2i", 0.2917, 0.89, 0.9595], ["H", "2i", 0.3597, 0.074, 0.5356], ["H", "2i", 0.3699, 0.5792, 0.6443], ["H", "2i", 0.4496, 0.8917, 0.3535], ["H", "2i", 0.4361, 0.2203, 0.9775], ["Cu", "1a", 0, 0, 0], ["C", "2i", 0.0452, 0.1673, 0.3629], ["C", "2i", 0.0941, 0.0674, 0.2585], ["C", "2i", 0.136, 0.1752, 0.4641], ["C", "2i", 0.1465, 0.8014, 0.7653], ["C", "2i", 0.2407, 0.9656, 0.2535], ["C", "2i", 0.2846, 0.0737, 0.4572], ["C", "2i", 0.3054, 0.7389, 0.8021], ["C", "2i", 0.335, 0.9708, 0.3547], ["C", "2i", 0.3651, 0.7948, 0.9071], ["C", "2i", 0.3733, 0.3809, 0.1322], ["C", "2i", 0.4103, 0.6231, 0.7279], ["C", "2i", 0.4327, 0.4321, 0.2411], ["C", "2i", 0.4812, 0.2644, 0.0588], ["O", "2i", 0.1069, 0.7505, 0.6532], ["Br", "2i", 0.13, 0.2357, 0.8431], ["Br", "2i", 0.286, 0.5774, 0.3541]], "relaxed_in": "r²SCAN+rVV10", "starting_structure": "a measured one from the Crystallography Open Database"}, "ground_state": {"method": "r²SCAN+rVV10", "program": "dft", "energy_above_hull_meV_per_atom": 270, "magnetic_order": "ferromagnetic", "kind_of_order_is_decided_in_this_method": false}, "notes_on_the_results": {"notes": ["Every transition is moved up by 1.08 eV, which makes the least direct gap 1.82 eV, as in HSE06. That is also its band gap, to within 0.02 eV.", "The transition across r²SCAN+rVV10's least direct gap, at the zone-boundary point k = (0.5, 0.5, 0), is weak: its Kane energy 2|p|²/m is 0.02 eV, as a mean over polarisations. The first transition at that point whose mean Kane energy is 1 eV or more lies 1.84 eV higher.", "Some polarisation reaches 1 per μm at 1.82 eV, but from 2.19 to 2.81 eV none does, and only at 3.98 eV do they all. The first polarisation lies at 35° from b and the last at 30° from c, 74° apart. In between, the strongest absorption falls back to 0.00 per μm, at 2.35 eV.", "Up to 9 eV, the mean ε₂, smoothed by 0.1 eV, has peaks of 7.2 at 3.8 eV, 1.7 at 4.9 eV, 3.3 at 6.5 eV and 2.0 at 7.9 eV.", "Light of 589 nm lies above the direct gap, so the index there is the real part of a complex one, which we haven't tested and which can change fast with the wavelength. The mean index rises by 0.1062 from 656 to 486 nm, for an Abbe number of 9.8, which doesn't count, since the crystal absorbs at or near those wavelengths.", "Sunlight (AM1.5G) offers 19.4 mA/cm² above the band gap of 1.81 eV, of which a film 500 nm thick on a mirror, with no reflection at its front, absorbs 5.8. With only the radiative loss of a perfect absorber with that gap, a film's efficiency would be 7.8%. That is as uncertain as the absorption near the edge.", "The shift exceeds the gap that it corrects, so the strength of the absorption near the edge is uncertain. Where that absorption is strong, the index is uncertain too, even at long wavelengths. In a magnet one shift for all transitions is crude, and those within an ion's own shell, which colour many such crystals, are missing. Local fields, which are strong in a molecule or a molecular ion, would lower the index most along its bonds, and can halve the birefringence, though they hardly changed a carbonate's.", "A weaker band lies below the main absorption, and the onset at 1 per μm may be either's.", "The remaining notes are on the crystal's structure and ground state.", "Its volume ends 6% smaller than in the measured structure from which it began. The calculation leaves out thermal and zero-point expansion.", "The magnetic order is undecided, since the lowest states are too close to rank with confidence. The spins lie 7.8 Å or more apart and hardly couple, so they would be paramagnetic at all but the lowest temperatures."]}, "run_times": {"this_property": ["HSE06 single point with band energies (55 atoms, 12 k-points, bands at 6 k-points, spin-polarised): 88 s on 32 vCPUs (Intel Xeon).", "r²SCAN+rVV10 single point with independent-particle optics (55 atoms, 72 k-points, 244 bands, k·p interpolation between the k-points, spin-polarised): 4.9 min on 16 vCPUs (Intel Xeon).", "r²SCAN+rVV10 single point with independent-particle optics (55 atoms, 72 k-points, 1 k-point for the optics, 67 empty bands, spin-polarised): 4.0 min on 16 vCPUs (Intel Xeon).", "Together these used 3.2 vCPU-hours."]}}